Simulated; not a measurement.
{"formula": "C7H7ClN2S", "space_group": "P-1", "property": "refractive index and optical absorption", "method": {"name": "r²SCAN+rVV10 by independent particles, moved to HSE06's gap, without excitons, local fields, phonons or spin–orbit coupling", "program": "dft", "known_error": "In our tests on three crystals of molecules or rare-gas atoms the refractive index was 6 to 9% too high, partly because their relaxed cells are denser than the measured ones."}, "notes": ["Local fields, which are strong in a molecule or a molecular ion, would lower the index most along its bonds, and can halve the birefringence.", "The onsets rest on HSE06's gap, which is too narrow in such crystals, and leave out excitons, which lower a real edge and so take back much of that error, or reverse it. In our two tests, that gap lay 0.3 and 0.4 eV above the measured edge of absorption.", "Coordinates of k are in the reciprocal axes of the conventional cell.", "The remaining notes are on the crystal's structure and ground state.", "In a crystal of molecules, the gap in r²SCAN+rVV10 was typically 35 to 45% narrower than by G₀W₀ in our tests."], "structure": {"cell": {"a": 5.308, "b": 8.54, "c": 9.124, "alpha": 103.26, "beta": 92.92, "gamma": 95.12}, "sites": [["C", "2i", 0.0741, 0.2874, 0.0245], ["C", "2i", 0.0902, 0.9419, 0.2374], ["C", "2i", 0.1336, 0.1582, 0.7685], ["C", "2i", 0.1539, 0.8077, 0.9799], ["C", "2i", 0.2188, 0.2729, 0.9011], ["C", "2i", 0.2324, 0.9234, 0.112], ["C", "2i", 0.3736, 0.2634, 0.5836], ["H", "2i", 0.1542, 0.0321, 0.3397], ["H", "2i", 0.1128, 0.4089, 0.6795], ["H", "2i", 0.2635, 0.7922, 0.8814], ["H", "2i", 0.3302, 0.4998, 0.5815], ["H", "2i", 0.3384, 0.028, 0.5993], ["H", "2i", 0.3969, 0.3476, 0.9074], ["H", "2i", 0.4083, 1.0005, 0.1185], ["N", "2i", 0.2679, 0.401, 0.6194], ["N", "2i", 0.2833, 0.1406, 0.643], ["S", "2i", 0.3853, 0.7586, 0.5331], ["Cl", "2i", 0.1927, 0.4242, 0.1911]], "relaxed_in": "r²SCAN+rVV10", "starting_structure": "a measured one from the Crystallography Open Database"}, "values": {"refractive_index_at_long_wavelengths": 1.83, "electronic_permittivity": 3.36, "refractive_index_at_589_nm": 1.89, "refractive_index_at_589_nm_by_polarisation": {"at 47° from b": 1.66, "at 43° from b": 1.92, "at 36° from c": 2.06}, "birefringence_at_long_wavelengths": 0.352, "birefringence_at_589_nm": 0.402, "abbe_number": 21, "onset_of_direct_absorption_at_1_per_μm_eV": 4.43, "onset_above_band_gap_eV": 0.03, "onset_of_direct_absorption_at_10_per_μm_eV": 4.48, "direct_absorption_at_589_nm_per_μm": 0, "efficiency_of_an_ideal_solar_cell_0.5_μm_thick_by_direct_absorption_percent": 0.0}, "ground_state": {"method": "r²SCAN+rVV10", "program": "dft", "energy_above_hull_meV_per_atom": 237, "magnetic_order": "none"}, "notes_on_the_results": {"notes": ["Every transition is moved up by 0.84 eV, which makes the least direct gap 4.42 eV, as in HSE06. The band gap in HSE06 is 4.40 eV, and without phonons nothing is absorbed between the two.", "The transition across r²SCAN+rVV10's least direct gap, at the zone-boundary point k = (0.5, 0, −0.5), is forbidden or nearly so: its Kane energy 2|p|²/m is under 0.01 eV. The first transition at that point whose mean Kane energy is 1 eV or more lies 0.46 eV higher. But absorption is strong just above that gap, so the transition across the least direct gap doesn't describe the edge.", "Some polarisation reaches 1 per μm at 4.42 eV, and at 4.52 eV all of them do, a spread of 0.10 eV. The first polarisation lies at 25° from c and the last at 15° from b, 89° apart.", "Up to 11 eV, the mean ε₂, smoothed by 0.1 eV, has peaks of 3.4 at 5.2 eV, 3.9 at 5.8 eV and 3.4 at 6.4 eV."]}, "run_times": {"this_property": ["HSE06 single point with band energies (36 atoms, 18 k-points, bands at 8 k-points): 17 s on 16 vCPUs (AMD EPYC).", "r²SCAN+rVV10 single point with independent-particle optics (36 atoms, 48 k-points, 24-point k-mesh for the optics, 151 bands, k·p interpolation between the k-points): 18 s on 16 vCPUs (Intel Xeon).", "r²SCAN+rVV10 single point with independent-particle optics (36 atoms, 48 k-points, 1 k-point for the optics, 57 empty bands): 17 s on 16 vCPUs (AMD EPYC).", "Together these used 14 vCPU-minutes."]}}